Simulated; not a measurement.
{"formula": "AgSn2(PO4)3", "space_group": "R-3c", "property": "dielectric response", "method": {"name": "r²SCAN perturbation theory, at 0 K", "program": "dft", "known_error": "In our tests against measurements, in r²SCAN, electronic permittivities under 5, in transition metals' compounds, were typically 10% off (4 crystals)."}, "notes": ["The indices and the reflectance, at normal incidence, hold well below the gap and above the vibrations, and the polarisability is by Clausius and Mossotti's relation. A single permittivity is a mean over directions, and the single index and the reflectance follow from the mean electronic permittivity. The principal indices are listed lowest first, and the birefringence is their spread.", "Tensors have x along a and y in the plane of a and b, and a Born tensor is that of the atom at its site's listed position, with a row for each direction of the field. An element's sites are numbered in the structure's order.", "The listed frequencies are harmonic, at Γ and transverse, with each degenerate set given once, and a negative one is imaginary. Stability away from Γ wasn't calculated.", "The values leave out spin–orbit coupling.", "The remaining notes are on the crystal's structure and ground state.", "r²SCAN puts Cu's and Ag's filled d levels too high, so such a compound's gap is typically 0.8 to 1.5 eV too narrow, and can close."], "caution": "Some of these results are doubtful; see the notes after them.", "values": {"static_permittivity": null, "electronic_permittivity": 2.81, "ionic_permittivity": null, "refractive_index": 1.68, "principal_refractive_indices": [1.671, 1.671, 1.688], "birefringence": 0.017, "reflectance_below_the_gap": 0.064, "electronic_polarisability_Å3_per_formula_unit": 22.0, "static_permittivity_tensor": null, "electronic_permittivity_tensor": [[2.79, 0, 0], [0, 2.79, 0], [0, 0, 2.85]], "born_charges_e": [{"site": "Ag", "mean": 1.39, "tensor": [[1.21, 0.02, 0], [-0.02, 1.21, 0], [0, 0, 1.75]]}, {"site": "Sn", "mean": 4.47, "tensor": [[4.37, -0.05, 0], [0.05, 4.37, 0], [0, 0, 4.67]]}, {"site": "P", "mean": 3.87, "tensor": [[4.08, 0, 0], [0, 3.98, -0.06], [0, -0.3, 3.55]]}, {"site": "O1", "mean": -1.86, "tensor": [[-1.35, 0.76, 0.16], [0.8, -2.77, -0.28], [0.24, -0.45, -1.45]]}, {"site": "O2", "mean": -1.8, "tensor": [[-1.41, 0.46, 0.59], [0.52, -1.81, -0.92], [0.55, -0.77, -2.18]]}], "infrared_active_frequencies_cm-1": [32, 37, 87, 92, 133, 156, 167, 180, 200, 211, 229, 298, 335, 376, 388, 416, 524, 540, 550, 617, 647, 1014, 1042, 1075, 1077, 1096, 1211], "permittivity_that_each_adds": null, "other_optical_frequencies_cm-1": [-68, 41, 101, 119, 120, 123, 158, 164, 164, 178, 185, 188, 226, 239, 244, 281, 293, 302, 368, 374, 402, 416, 417, 429, 443, 448, 530, 543, 557, 560, 571, 631, 668, 1014, 1039, 1073, 1079, 1084, 1087, 1089, 1116, 1203, 1217], "highest_polar_longitudinal_frequency_cm-1": 1261}, "structure": {"cell": {"a": 8.658, "c": 22.618}, "sites": [["Ag", "6b", 0, 0, 0], ["Sn", "12c", 0, 0, 0.147], ["P", "18e", 0.2915, 0, 0.25], ["O", "36f", 0.0232, 0.1899, 0.9114], ["O", "36f", 0.0275, 0.2089, 0.1942]], "relaxed_in": "r²SCAN", "starting_structure": "a calculated one from the Materials Cloud three-dimensional crystals database, as copied in the data set Massive Atomic Diversity"}, "ground_state": {"method": "r²SCAN", "program": "dft", "energy_above_hull_meV_per_atom": 0, "magnetic_order": "none"}, "notes_on_the_results": {"notes": ["The static permittivity is too unsure to count as a result. A vibration at Γ is imaginary, at 68i cm⁻¹, so in r²SCAN the crystal would distort, unless zero-point motion or heat holds it. The ions' response holds only at a minimum. Moving the atoms along the vibration at 68i cm⁻¹ would lower the space group to R-3. As calculated, the static permittivity would be 8.82 in the plane of a and b and 6.73 along c, with a mean of 8.13.", "The lowest optical vibration's kinetic energy is 99% O, and the highest one's 66% O and 34% P.", "By site, the lowest vibration's kinetic energy is 71% O1 and 28% O2.", "The structure's symmetry forbids piezoelectricity."]}, "run_times": {"this_property": ["r²SCAN DFPT Γ-point phonons, permittivity and Born charges with their ground state (36 atoms, 25 k-points, further k-points of its own for the field's response): 2.1 min on 16 vCPUs (AMD EPYC)."]}}